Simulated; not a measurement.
{"formula": "KSr4(BO3)3", "space_group": "Ama2", "property": "electronic permittivity and Born charges", "method": {"name": "HSE06 perturbation theory, with the ions held, on the structure from r²SCAN", "program": "dft", "known_error": "In our tests of HSE06 on 19 crystals without moments, the electronic permittivity was typically 2% from the measured one, and at worst 35% too low."}, "notes": ["The indices and the reflectance, at normal incidence, hold well below the gap and above the vibrations, and the polarisability is by Clausius and Mossotti's relation. A single permittivity is a mean over directions, and the single index and the reflectance follow from the mean electronic permittivity. The principal indices are listed lowest first, and the birefringence is their spread.", "Tensors have x along a and y in the plane of a and b, and a Born tensor is that of the atom at its site's listed position, with a row for each direction of the field. An element's sites are numbered in the structure's order.", "The structure's stability wasn't tested in HSE06.", "The remaining notes are on the crystal's structure and ground state.", "The gap in r²SCAN is typically 20 to 30% too narrow, by our tests."], "structure": {"cell": {"a": 11.033, "b": 11.971, "c": 6.89}, "sites": [["K", "4b", 0.25, 0.0832, 0.0024], ["Sr", "4a", 0, 0, 0.4566], ["Sr", "4b", 0.25, 0.3544, 0.2362], ["Sr", "8c", 0.0298, 0.2851, 0.6031], ["B", "4a", 0, 0, 0.8867], ["B", "4b", 0.25, 0.1246, 0.43], ["B", "4b", 0.25, 0.3296, 0.8153], ["O", "4a", 0, 0, 0.0858], ["O", "4b", 0.25, 0.0454, 0.5723], ["O", "4b", 0.25, 0.3541, 0.6206], ["O", "8c", 0.0257, 0.4022, 0.2865], ["O", "8c", 0.1419, 0.1659, 0.3501], ["O", "8c", 0.1419, 0.3132, 0.916]], "relaxed_in": "r²SCAN", "starting_structure": "a measured one from the Crystallography Open Database"}, "values": {"electronic_permittivity": 2.85, "refractive_index": 1.69, "principal_refractive_indices": [1.671, 1.682, 1.707], "birefringence": 0.036, "reflectance_below_the_gap": 0.065, "electronic_polarisability_Å3_per_formula_unit": 20.7, "electronic_permittivity_tensor": [[2.83, 0, 0], [0, 2.79, 0], [0, 0, 2.91]], "born_charges_e": [{"site": "K", "mean": 1.21, "tensor": [[1.2, 0, 0], [0, 1.2, -0.01], [0, -0.01, 1.23]]}, {"site": "Sr1", "mean": 2.48, "tensor": [[2.45, 0.05, 0], [0.14, 2.37, 0], [0, 0, 2.62]]}, {"site": "Sr2", "mean": 2.49, "tensor": [[2.38, 0, 0], [0, 2.39, -0.27], [0, -0.29, 2.68]]}, {"site": "Sr3", "mean": 2.48, "tensor": [[2.5, 0.1, -0.01], [0.08, 2.48, 0.01], [0.02, 0, 2.47]]}, {"site": "B1", "mean": 1.92, "tensor": [[0.55, -0.67, 0], [-0.56, 2.52, 0], [0, 0, 2.68]]}, {"site": "B2", "mean": 1.97, "tensor": [[2.63, 0, 0], [0, 1.69, -1.21], [0, -1.06, 1.58]]}, {"site": "B3", "mean": 1.96, "tensor": [[2.64, 0, 0], [0, 0.58, -0.31], [0, -0.45, 2.66]]}, {"site": "O1", "mean": -1.84, "tensor": [[-1.1, 0.12, 0], [0.1, -1.79, 0], [0, 0, -2.64]]}, {"site": "O2", "mean": -1.84, "tensor": [[-1.58, 0, 0], [0, -2.1, 0.81], [0, 0.75, -1.83]]}, {"site": "O3", "mean": -1.84, "tensor": [[-1.75, 0, 0], [0, -1.19, 0.19], [0, 0.25, -2.58]]}, {"site": "O4", "mean": -1.9, "tensor": [[-1.37, 0.34, 0.12], [0.29, -2.32, -0.33], [0.11, -0.32, -2.01]]}, {"site": "O5", "mean": -1.92, "tensor": [[-2.42, 0.26, -0.3], [0.26, -1.73, 0.31], [-0.3, 0.25, -1.62]]}, {"site": "O6", "mean": -1.91, "tensor": [[-2.42, -0.18, 0.33], [-0.15, -1.28, 0.04], [0.33, 0.1, -2.04]]}]}, "ground_state": {"method": "r²SCAN", "program": "dft", "energy_above_hull_meV_per_atom": 0, "magnetic_order": "none"}, "run_times": {"this_property": ["HSE06 single point (34 atoms, 12 k-points): 1.8 min on 16 vCPUs (Intel Xeon).", "HSE06 DFPT permittivity and Born charges with their ground state (34 atoms, 12 k-points, further k-points of its own for the field's response): 2.0 min on 32 vCPUs (Intel Xeon).", "Together these used 91 vCPU-minutes."]}}